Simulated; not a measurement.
{"formula": "CsIn5Br6", "space_group": "C2/m", "property": "electric field gradients and quadrupole couplings", "method": {"name": "r²SCAN+rVV10", "program": "dft", "known_error": "In our tests on 74 crystals, 83 quadrupole couplings of various elements lay typically 10% from the measured ones, and within 25% four times in five, though small ones can be far off."}, "notes": ["The gradients are for atoms at rest. Vzz is the tensor's principal value of largest size. A coupling is the size of eQVzz/h, for the isotope's tabulated quadrupole moment Q (Stone, IAEA, INDC(NDS)-0833, 2021). A site's number counts its element's sites in the structure's order.", "Spin–orbit coupling is left out, which can move the gradients at and beside In. In our tests it moved some heavy elements' by next to nothing, and Bi's in Bi₂Se₃ by over half.", "The remaining notes are on the crystal's structure and ground state.", "The gap of a halide in r²SCAN+rVV10 is typically 25 to 35% too narrow, by our tests."], "caution": "Some of these results are doubtful; see the notes after them.", "structure": {"cell": {"a": 8.312, "b": 12.836, "c": 8.366, "beta": 104.63}, "sites": [["Cs", "2a", 0, 0, 0], ["In", "2d", 0, 0.5, 0.5], ["In", "4g", 0, 0.321, 0], ["In", "4h", 0, 0.15, 0.5], ["Br", "4i", 0.3117, 0, 0.7962], ["Br", "8j", 0.2202, 0.3176, 0.7146]], "relaxed_in": "r²SCAN+rVV10", "starting_structure": "a calculated one from the Alexandria database"}, "values": {"sites": {"Cs": {"Vzz_1e21_V_per_m2": -6.71, "asymmetry": 0.51, "isotope": "133Cs", "quadrupole_coupling_size_MHz": 0.557, "highest_NQR_line_MHz": 0.116}, "In1": {"Vzz_1e21_V_per_m2": 2.14, "asymmetry": 0.23, "isotope": "115In", "quadrupole_coupling_size_MHz": 39.9, "highest_NQR_line_MHz": 6.61}, "In2": {"Vzz_1e21_V_per_m2": 4.41, "asymmetry": 0.47, "isotope": "115In", "quadrupole_coupling_size_MHz": 82.3, "highest_NQR_line_MHz": 13.5}, "In3": {"Vzz_1e21_V_per_m2": -2.54, "asymmetry": 0.87, "isotope": "115In", "quadrupole_coupling_size_MHz": 47.5, "highest_NQR_line_MHz": 7.4}, "Br1": {"Vzz_1e21_V_per_m2": -4.68, "asymmetry": 0.02, "Vzz_axis": "at 84° to its shortest bond (to In)", "isotope": "79Br", "quadrupole_coupling_size_MHz": 34.9, "highest_NQR_line_MHz": 17.5}, "Br2": {"Vzz_1e21_V_per_m2": -3.98, "asymmetry": 0.62, "Vzz_axis": "at 74° to its shortest bond (to In)", "isotope": "79Br", "quadrupole_coupling_size_MHz": 29.7, "highest_NQR_line_MHz": 15.8}}}, "ground_state": {"method": "r²SCAN+rVV10", "program": "dft", "energy_above_hull_meV_per_atom": 75, "magnetic_order": "none"}, "notes_on_the_results": {"notes": ["By Löwdin's projections, Br1's p orbital along the axis of Vzz holds 1.80 electrons, and the two across it 1.77 each on average; Br2's p orbital along the axis of Vzz holds 1.80 electrons, and the two across it 1.77 each on average. These counts move charge from anions to cations, so they compare only between sites with like neighbours, and to about 0.03 electron. In our tests an imbalance of under 0.2 electron followed the gradient poorly.", "Where the asymmetry is near 1, Vzz's sign and axis say little."]}, "run_times": {"this_property": ["r²SCAN+rVV10 single point with electric field gradients (12 atoms, 100 k-points): 11 s on 16 vCPUs (Intel Xeon).", "r²SCAN+rVV10 single point (12 atoms, 100 k-points): 13 s on 16 vCPUs (Intel Xeon).", "Together these used 6.4 vCPU-minutes."]}}